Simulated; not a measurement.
{"formula": "CH3NH3AsO2·H2O", "space_group": "P2_1", "property": "Seebeck coefficient against doping and temperature", "of": {"carriers": "holes"}, "method": {"name": "Boltzmann equation at a constant relaxation time, on HSE06's bands with spin–orbit coupling, as our own script fitted them to its levels and r²SCAN's", "program": "The DFT code and BoltzTraP2 26.3.1", "known_error": "In our only tests with gaps over 1 eV in r²SCAN, on three oxides and TiCoSb, whose gaps reach 2.2 eV, it fell short of all 14 measured coefficients, typically by a third. Our checks add no k-points between the lines that a note describes, so a value can occasionally be off by several times what they show, above all where many bands cross near an edge, as in a supercell."}, "notes": ["Each mass is that of one parabolic band with as many holes and the same conductivity or Seebeck coefficient.", "While one sign of carrier conducts, the coefficient depends on how the relaxation time changes with energy, and not on its length. The second set of values has scattering in proportion to the density of states, which in doped crystals missed measurements by more, nearly always falling short, and sometimes had the wrong sign.", "The highest power factor is sought among the dopings of 10¹⁷ to 10²¹ per cm³ that give the coefficient the carriers' own sign, and leave the Fermi level within 0.5 eV of the gap.", "Doping only moves the Fermi level in the static crystal's bands, which is crude at 10²¹ per cm³. Phonon drag and polarons are left out, and whether the crystal can be so doped or so heated isn't calculated.", "The remaining notes are on the crystal's structure and ground state.", "The gap in r²SCAN+rVV10 is typically 20 to 30% too narrow, by our tests."], "caution": "Some of these results are doubtful; see the notes after them.", "values": {"net_doping_per_cm3": [1e+18, 1e+19, 1e+20, 1e+21], "seebeck_coefficient_microvolt_per_K": {"300 K": [588, 389, 192, 34], "600 K": [647, 448, 250, 66], "900 K": [680, 482, 283, 91]}, "seebeck_coefficient_with_scattering_by_density_of_states_microvolt_per_K": {"300 K": [581, 382, 184, 19], "600 K": [633, 434, 235, 42], "900 K": [660, 462, 263, 62]}, "seebeck_coefficient_by_axis_microvolt_per_K": {"best conducting": {"300 K": [589, 391, 193, 36], "600 K": [649, 451, 253, 72], "900 K": [685, 487, 289, 100]}, "second": {"300 K": [587, 388, 191, 31], "600 K": [644, 446, 247, 59], "900 K": [674, 476, 277, 80]}, "third": {"300 K": [null, null, null, null], "600 K": [null, null, null, null], "900 K": [null, null, null, null]}}, "conductivity_over_relaxation_time_1e18_per_ohm_m_s": {"300 K": [0.015, 0.15, 1.4, 11], "600 K": [0.013, 0.13, 1.3, 11], "900 K": [0.012, 0.12, 1.2, 9.4]}, "conductivity_over_relaxation_time_by_axis_1e18_per_ohm_m_s": {"best conducting": {"300 K": [0.022, 0.22, 2.2, 18], "600 K": [0.021, 0.2, 2.0, 17], "900 K": [0.019, 0.19, 1.8, 15]}, "second": {"300 K": [0.022, 0.22, 2.1, 16], "600 K": [0.02, 0.2, 1.9, 15], "900 K": [0.017, 0.17, 1.7, 13]}, "third": {"300 K": [null, null, null, null], "600 K": [null, null, null, null], "900 K": [null, null, null, null]}}, "fermi_level_below_the_valence_band_top_eV": {"300 K": [-0.13, -0.06, 0.0, 0.18], "600 K": [-0.29, -0.17, -0.04, 0.17], "900 K": [-0.47, -0.29, -0.11, 0.15]}, "conductivity_mass_in_electron_masses": {"300 K": [1.9, 1.9, 1.9, 2.5], "600 K": [2.1, 2.1, 2.1, 2.7], "900 K": [2.4, 2.4, 2.4, 3.0]}, "seebeck_mass_in_electron_masses": {"300 K": [2.1, 2.1, 1.9, 1.1], "600 K": [1.6, 1.6, 1.6, 1.1], "900 K": [1.4, 1.4, 1.4, 1.1]}, "highest_power_factor_over_relaxation_time_1e10_W_per_m_K2_s": {"300 K": 5.4, "600 K": 9.5, "900 K": 12}, "doping_at_that_power_factor_per_cm3": {"300 K": 1e+20, "600 K": 2e+20, "900 K": 3e+20}, "seebeck_coefficient_at_that_power_factor_microvolt_per_K": {"300 K": 173, "600 K": 175, "900 K": 182}, "gap_of_these_bands_eV": 5.13}, "structure": {"cell": {"a": 5.411, "b": 4.652, "c": 10.226, "beta": 94.47}, "sites": [["C", "2a", 0.0411, 0, 0.1603], ["H", "2a", 0.1102, 1.0002, 0.3623], ["H", "2a", 0.1212, 0.4986, 0.9097], ["H", "2a", 0.149, 0.1939, 0.1462], ["H", "2a", 0.1491, 0.6806, 0.6899], ["H", "2a", 0.1453, 0.3096, 0.6904], ["H", "2a", 0.1549, 0.8116, 0.145], ["H", "2a", 0.4206, 0.0025, 0.85], ["H", "2a", 0.4989, 0.8283, 0.9804], ["As", "2a", 0.4371, 0.4883, 0.395], ["O", "2a", 0.3004, 0.9944, 0.6877], ["O", "2a", 0.4349, 0.1094, 0.4431], ["O", "2a", 0.4859, 0.5156, 0.0635], ["N", "2a", 0.0415, 0.4964, 0.7048]], "relaxed_in": "r²SCAN+rVV10", "starting_structure": "a measured one from the Crystallography Open Database"}, "ground_state": {"method": "r²SCAN+rVV10", "program": "dft", "energy_above_hull_meV_per_atom": 66, "magnetic_order": "none"}, "notes_on_the_results": {"notes": ["The bands are r²SCAN's, corrected by a fit to HSE06's own levels at 40 k-points. Near the edges the fit misses a point that is left out of it by about 1 meV, on average.", "The bands have a gap of 5.13 eV, against a gap of 4.27 eV in r²SCAN with spin–orbit coupling.", "Within 0.3 eV of their top, the valence bands have maxima at the zone-boundary point k = (0.5, 0, 0) (one valley). Here k is in the reciprocal axes of the conventional cell. Valleys with a barrier of under 15 meV between them count as one. Where two bands cross, the interpolation can make the crossing look like a valley.", "The sums count the calculated bands' states within 1.2 eV of the band edges, with BoltzTraP2's limit on the Fermi function's argument (fd._FD_XMAX) set to 60. For the second set, our script finds the mean squared velocity at each energy in bins of 0.005 meV, on up to eight randomly shifted k-meshes.", "BoltzTraP2 interpolated the bands from 586 k-points that symmetry leaves distinct, and misses further points near the edges by about 1 meV. The crystal's lattice planes lie up to 10.2 Å apart, so each k-point near a band edge was put on a line of 12 across the zone, at right angles to those planes. As a check, the sums were repeated with lines of half as many, and with a Fourier series that is smoother from one line to the next, each time with other random shifts. That changes the given tables of Seebeck coefficients and conductivities by 1% or less, with a coefficient's size taken as at least 86 μV/K and at most 500. The values along an axis are null wherever it conducts under 2% as well as the best, since the fit's errors of a few meV can exceed the bands' own dispersion along it.", "The values without an axis are for grains of all orientations side by side. In so low a symmetry the axes are the conductivity's principal ones, which are found anew at each doping and temperature. It can conduct under 5% as well along the third as it does at best, so the coefficient there is of little use."]}, "run_times": {"this_property": ["r²SCAN single point (28 atoms, 40 k-points): 12 s on 4 vCPUs (AMD EPYC).", "r²SCAN single point (28 atoms, 168 k-points): 11 s on 16 vCPUs (AMD EPYC).", "r²SCAN single point with band energies, 3 runs (28 atoms, 40 k-points): from 8 s (bands at 33 k-points) to 13 s (bands at 85 k-points) on 16 vCPUs (AMD EPYC), summing to 33 s.", "r²SCAN+SOC single point with band energies, 5 runs (28 atoms, 40 k-points): from 8 s (bands at 8 k-points) to 93 s (bands at 122 k-points) on 16 vCPUs, summing to 2.8 min.", "Gaussian-process model of a hybrid's correction to the bands, 3 runs: 1 to 2 s each on 4 vCPUs (Intel Xeon), summing to 5 s.", "HSE06+SOC single point with band energies, 2 runs (28 atoms, 18 k-points, light settings): 84 s (bands at 18 k-points) and 6.7 min (bands at 14 k-points) on 16 vCPUs.", "r²SCAN+SOC single point with band energies, 3 runs (28 atoms, 40 k-points): from 69 s to 1.8 min (both of those: bands at 108 k-points) on 16 vCPUs (Intel Xeon), summing to 4.2 min.", "BoltzTraP2, band interpolation and Boltzmann transport, 3 runs (28 atoms, 10 bands): from 16 s (298 irreducible k-points) to 23 s (586 irreducible k-points) on 4 vCPUs (AMD EPYC), summing to 56 s.", "BoltzTraP2, band interpolation and search for valleys (28 atoms, 10 bands, 267 irreducible k-points): 3 s on 4 vCPUs (AMD EPYC).", "Together these used 4.3 vCPU-hours."]}}